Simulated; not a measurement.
{"formula": "RbSr4(BO3)3", "space_group": "Ama2", "property": "elastic stiffness", "method": {"name": "r²SCAN, from the stresses under strains of about 1% with the atoms relaxed, at 0 K", "program": "dft", "known_error": "In our tests of r²SCAN on semiconductors and insulators without moments, the bulk modulus was typically 6% from the measured one (167 crystals), and the shear modulus 4%, mostly too high (57)."}, "notes": ["The constants are the independent ones, in Voigt's notation, with x along a and y in the plane of a and b.", "The first three moduli are a polycrystal's, as Hill's means of Reuss's and Voigt's bounds, and they give the sound speeds and the Debye temperature. The hydrostatic bulk modulus is a single crystal's, in the limit of zero pressure. The minimum conductivity is Cahill's estimate of what vibrations alone would carry in the same solid fully disordered, at high temperature, and isn't the crystal's.", "An elastically stable crystal can still have unstable vibrations.", "The remaining notes are on the crystal's structure and ground state.", "The gap in r²SCAN is typically 20 to 30% too narrow, by our tests."], "values": {"bulk_modulus_GPa": 84.4, "shear_modulus_GPa": 45.2, "young_modulus_GPa": 115, "poisson_ratio": 0.27, "elastically_stable": true, "elastic_constants_GPa": {"C11": 169, "C12": 47.8, "C13": 48.1, "C22": 124, "C23": 58.4, "C33": 165, "C44": 46.1, "C55": 43.5, "C66": 38.6}, "density_g_per_cm3": 4.41, "hydrostatic_bulk_modulus_GPa": 83.8, "bulk_modulus_bounds_GPa": [83.8, 85.1], "shear_modulus_bounds_GPa": [44.6, 45.8], "universal_anisotropy_index": 0.15, "bulk_over_shear_modulus": 1.87, "young_moduli_along_x_y_z_GPa": [145, 96.9, 133], "linear_compressibilities_along_x_y_z_per_TPa": [3.55, 5.21, 3.18], "longitudinal_sound_speed_km_per_s": 5.73, "transverse_sound_speed_km_per_s": 3.2, "mean_sound_speed_km_per_s": 3.56, "debye_temperature_K": 445, "minimum_lattice_thermal_conductivity_W_per_m_K": 1.2}, "structure": {"cell": {"a": 11.034, "b": 12.09, "c": 6.912}, "sites": [["Rb", "4b", 0.25, 0.0832, -0.0013], ["Sr", "4a", 0, 0, 0.4664], ["Sr", "4b", 0.25, 0.353, 0.2449], ["Sr", "8c", 0.0297, 0.2855, 0.6132], ["B", "4a", 0, 0, 0.8976], ["B", "4b", 0.25, 0.1248, 0.4373], ["B", "4b", 0.25, 0.3297, 0.8254], ["O", "4a", 0, 0, 0.0962], ["O", "4b", 0.25, 0.0421, 0.5715], ["O", "4b", 0.25, 0.3505, 0.6303], ["O", "8c", 0.0254, 0.4031, 0.2977], ["O", "8c", 0.1416, 0.1677, 0.3619], ["O", "8c", 0.1416, 0.3143, 0.9259]], "relaxed_in": "r²SCAN", "starting_structure": "a calculated one from the Materials Cloud three-dimensional crystals database, as copied in the data set Massive Atomic Diversity"}, "ground_state": {"method": "r²SCAN", "program": "dft", "energy_above_hull_meV_per_atom": 0, "magnetic_order": "none"}, "run_times": {"this_property": ["r²SCAN relaxation in a fixed cell for the elastic constants, 7 runs (34 atoms, 48 k-points): from 23 s (3 steps) to 72 s (5 steps) on 16 vCPUs (AMD EPYC), summing to 5.6 min."]}}